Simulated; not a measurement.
{"formula": "Ba3SbP", "space_group": "Cmmm", "property": "spin–orbit splittings at the band edges", "method": {"name": "r²SCAN with spin–orbit coupling", "program": "dft", "known_error": "In our tests on 11 semiconductors with no atom heavier than tellurium, r²SCAN's split-off energies were typically 5% under the measured ones (in Carrier and Wei, arXiv:cond-mat/0403409), while its gaps are usually too narrow, and its spin splittings have had only one test against measurement (Sakano et al., arXiv:1205.3005)."}, "notes": ["The bands, and so the gap, were made self-consistent with spin–orbit coupling, with no atom moved.", "The crystal has an inversion, which with time reversal keeps every level twofold, so no band's spins are split."], "caution": "Some of these results are doubtful; see the notes after them.", "values": {"r²SCAN_gap_without_the_coupling_eV": 0.13, "r²SCAN_gap_with_the_coupling_eV": 0.07, "valence_top_at": "Γ", "conduction_bottom_at": "Γ", "valence_spin_splitting_meV": 0, "valence_spin_splitting_coefficient_α_eV_Å": 0, "conduction_spin_splitting_meV": 0, "conduction_spin_splitting_coefficient_α_eV_Å": 0}, "structure": {"cell": {"a": 10.999, "b": 16.091, "c": 4.676}, "sites": [["Ba", "4i", 0, 0.3442, 0], ["Ba", "8q", 0.1899, 0.1176, 0.5], ["Sb", "2a", 0, 0, 0], ["Sb", "2c", 0.5, 0, 0.5], ["P", "4e", 0.25, 0.25, 0]], "relaxed_in": "r²SCAN+rVV10", "starting_structure": "a calculated one from the Alexandria database"}, "ground_state": {"method": "r²SCAN+rVV10", "program": "dft", "energy_above_hull_meV_per_atom": 86, "magnetic_order": "none"}, "notes_on_the_results": {"notes": ["In so narrow a gap the coupling may have inverted the bands, which this calculation doesn't check.", "Without the coupling, neither edge is a threefold level that lies clear of the other bands, so no split-off energy is given.", "The remaining notes are on the crystal's structure and ground state.", "Another structure of this formula, one from Alexandria in space group P2_1/c, lies 56 meV per atom below the crystal.", "In r²SCAN+rVV10, a gap as narrow as this crystal's is often half the real one, or less."]}, "run_times": {"this_property": ["r²SCAN single point, 2 runs (10 atoms): 9 s (32 k-points) and 13 s (96 k-points) on 4 vCPUs (AMD EPYC).", "r²SCAN single point with band energies (10 atoms, 72 k-points, bands at 72 k-points): 9 s on 16 vCPUs (AMD EPYC).", "r²SCAN single point with band energies (10 atoms, 72 k-points, bands at 4 k-points): 12 s on 4 vCPUs (AMD EPYC).", "r²SCAN+SOC single point with band energies (10 atoms, 40 k-points, with a search for the band edges over many further k-points): 14 s on 16 vCPUs (AMD EPYC).", "Together these used 8.4 vCPU-minutes."]}}